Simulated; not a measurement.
{"formula": "C8H20N14Ni", "space_group": "P-1", "property": "electric field gradients and quadrupole couplings", "method": {"name": "r²SCAN+rVV10", "program": "our DFT code", "known_error": "In our tests on 74 crystals, none a known magnet or with a U, 83 quadrupole couplings lay typically 10% from the measured ones, but small ones can be far off, and in four salts with nearly degenerate d orbitals Fe's Mössbauer splittings were mostly 1.6 to 3 times too large."}, "notes": ["The gradients are for atoms at rest. Vzz is the tensor's principal value of largest size. A coupling is the size of eQVzz/h, for the isotope's tabulated quadrupole moment Q (Stone, IAEA, INDC(NDS)-0833, 2021). A site's number counts its element's sites in the structure's order.", "The gradient at Ni is less sure than the known error says. In our repeats of gradients over 0.3 × 10²¹ V/m² that passed our other checks, our DFT code's and VASP's sizes differed by over a quarter at 17 of 48 sites of Ni and 12 of 44 of Ir, against 4% of all others.", "The gradients are those of the magnetic state, whose order, uneven filling of the orbitals or slight distortion can give a site a gradient or an asymmetry that the structure's symmetry forbids. Where it makes a site's atoms differ, the largest is given. An NQR line leaves out the hyperfine field of that order, which would split it.", "Our tests had no ²H, and no ¹⁴N in a molecule. Where water or a CH₃, NH₃ or NH₄ group turns, a measured coupling is an average, and can be far smaller.", "The remaining notes are on the crystal's structure and ground state.", "Without a U, the gap in r²SCAN+rVV10 of a compound with moments on an open d shell can be several times too narrow.", "r²SCAN+rVV10 can choose the wrong magnetic order, or give one to a crystal that really has none."], "caution": "Some of these results are doubtful; see the notes after them.", "structure": {"cell": {"a": 6.69, "b": 8.062, "c": 8.139, "alpha": 114.18, "beta": 113.6, "gamma": 97.9}, "sites": [["Ni", "1a", 0, 0, 0], ["C", "2i", 0.0583, 0.2373, 0.4855], ["C", "2i", 0.1917, 0.8943, 0.6857], ["C", "2i", 0.1784, 0.3663, 0.4339], ["C", "2i", 0.3478, 0.6306, 0.0959], ["N", "2i", 0.1694, 0.7845, 0.2272], ["N", "2i", 0.1802, 0.8309, 0.0902], ["N", "2i", 0.2003, 0.0525, 0.8673], ["N", "2i", 0.2505, 0.2582, 0.2847], ["N", "2i", 0.2734, 0.6578, 0.2328], ["N", "2i", 0.2921, 0.7374, 0.006], ["N", "2i", 0.4617, 0.5013, 0.06], ["H", "2i", 0.0561, 0.3303, 0.6266], ["H", "2i", 0.0599, 0.4279, 0.3626], ["H", "2i", 0.1328, 0.1423, 0.8216], ["H", "2i", 0.1608, 0.1495, 0.5224], ["H", "2i", 0.2808, 0.9542, 0.6239], ["H", "2i", 0.2843, 0.8088, 0.7386], ["H", "2i", 0.3117, 0.3507, 0.2456], ["H", "2i", 0.3297, 0.4872, 0.5786], ["H", "2i", 0.3717, 0.1349, 0.9773], ["H", "2i", 0.3886, 0.2261, 0.3602]], "relaxed_in": "r²SCAN+rVV10", "starting_structure": "a measured one from the Crystallography Open Database"}, "values": {"sites": {"Ni": {"Vzz_1e21_V_per_m2": 2.79, "asymmetry": 0.17, "isotope": "61Ni", "quadrupole_coupling_size_MHz": 10.9, "highest_NQR_line_MHz": 5.49}, "C1": {"Vzz_1e21_V_per_m2": -0.62, "asymmetry": 0.38}, "C2": {"Vzz_1e21_V_per_m2": 2.65, "asymmetry": 0.31}, "C3": {"Vzz_1e21_V_per_m2": 2.8, "asymmetry": 0.29}, "C4": {"Vzz_1e21_V_per_m2": -0.65, "asymmetry": 0.84}, "N1": {"Vzz_1e21_V_per_m2": -8.94, "asymmetry": 0.5, "Vzz_axis": "at 53° to its shortest bond (to N)", "isotope": "14N", "quadrupole_coupling_size_MHz": 4.42, "highest_NQR_line_MHz": 3.87}, "N2": {"Vzz_1e21_V_per_m2": -7.08, "asymmetry": 0.72, "Vzz_axis": "at 56° to its shortest bond (to N)", "isotope": "14N", "quadrupole_coupling_size_MHz": 3.5, "highest_NQR_line_MHz": 3.25}, "N3": {"Vzz_1e21_V_per_m2": -6.38, "asymmetry": 0.32, "Vzz_axis": "at 66° to the line to its nearest atom, an H", "isotope": "14N", "quadrupole_coupling_size_MHz": 3.15, "highest_NQR_line_MHz": 2.62}, "N4": {"Vzz_1e21_V_per_m2": -6.78, "asymmetry": 0.22, "Vzz_axis": "at 67° to the line to its nearest atom, an H", "isotope": "14N", "quadrupole_coupling_size_MHz": 3.35, "highest_NQR_line_MHz": 2.7}, "N5": {"Vzz_1e21_V_per_m2": -8.61, "asymmetry": 0.18, "Vzz_axis": "at 63° to its shortest bond (to N)", "isotope": "14N", "quadrupole_coupling_size_MHz": 4.26, "highest_NQR_line_MHz": 3.38}, "N6": {"Vzz_1e21_V_per_m2": -8.6, "asymmetry": 0.34, "Vzz_axis": "at 64° to its shortest bond (to N)", "isotope": "14N", "quadrupole_coupling_size_MHz": 4.25, "highest_NQR_line_MHz": 3.55}, "N7": {"Vzz_1e21_V_per_m2": -10.6, "asymmetry": 0.21, "Vzz_axis": "at 60° to its shortest bond (to N)", "isotope": "14N", "quadrupole_coupling_size_MHz": 5.25, "highest_NQR_line_MHz": 4.21}, "H1": {"Vzz_1e21_V_per_m2": 2.75, "asymmetry": 0.01, "isotope": "2H", "quadrupole_coupling_size_MHz": 0.19, "highest_NQR_line_MHz": 0.143}, "H2": {"Vzz_1e21_V_per_m2": 2.72, "asymmetry": 0.06, "isotope": "2H", "quadrupole_coupling_size_MHz": 0.188, "highest_NQR_line_MHz": 0.144}, "H3": {"Vzz_1e21_V_per_m2": 3.29, "asymmetry": 0.1, "isotope": "2H", "quadrupole_coupling_size_MHz": 0.228, "highest_NQR_line_MHz": 0.176}, "H4": {"Vzz_1e21_V_per_m2": 2.7, "asymmetry": 0.03, "isotope": "2H", "quadrupole_coupling_size_MHz": 0.187, "highest_NQR_line_MHz": 0.141}, "H5": {"Vzz_1e21_V_per_m2": 2.66, "asymmetry": 0.04, "isotope": "2H", "quadrupole_coupling_size_MHz": 0.184, "highest_NQR_line_MHz": 0.14}, "H6": {"Vzz_1e21_V_per_m2": 2.7, "asymmetry": 0.05, "isotope": "2H", "quadrupole_coupling_size_MHz": 0.187, "highest_NQR_line_MHz": 0.142}, "H7": {"Vzz_1e21_V_per_m2": 3.41, "asymmetry": 0.09, "isotope": "2H", "quadrupole_coupling_size_MHz": 0.236, "highest_NQR_line_MHz": 0.182}, "H8": {"Vzz_1e21_V_per_m2": 2.73, "asymmetry": 0.06, "isotope": "2H", "quadrupole_coupling_size_MHz": 0.188, "highest_NQR_line_MHz": 0.144}, "H9": {"Vzz_1e21_V_per_m2": 3.4, "asymmetry": 0.09, "isotope": "2H", "quadrupole_coupling_size_MHz": 0.235, "highest_NQR_line_MHz": 0.182}, "H10": {"Vzz_1e21_V_per_m2": 3.47, "asymmetry": 0.1, "isotope": "2H", "quadrupole_coupling_size_MHz": 0.24, "highest_NQR_line_MHz": 0.186}}}, "ground_state": {"method": "r²SCAN+rVV10", "program": "our DFT code", "energy_above_hull_meV_per_atom": 190, "magnetic_order": "ferromagnetic", "kind_of_order_is_decided_in_this_method": false}, "notes_on_the_results": {"notes": ["By Löwdin's projections, N1's p orbital along the axis of Vzz holds 1.48 electrons, and the two across it 1.07 each on average; N5's p orbital along the axis of Vzz holds 1.55 electrons, and the two across it 1.11 each on average; N7's p orbital along the axis of Vzz holds 1.56 electrons, and the two across it 1.07 each on average. These counts move charge from anions to cations, so they compare only between sites with like neighbours, and to about 0.03 electron. In our tests such counts followed large changes of a gradient, but not always those of about 10%.", "Where the asymmetry is near 1, Vzz's sign and axis say little.", "The remaining notes are on the crystal's structure and ground state.", "Its volume ends 7% smaller than in the measured structure from which it began. The calculation leaves out thermal and zero-point expansion.", "The magnetic order is undecided, since the lowest states are too close to rank with confidence.", "The gap depends on the order: in r²SCAN+rVV10 and on the same k-points, another state, with opposed spins and no net moment, has a gap that is 0.08 eV wider."]}, "run_times": {"this_property": ["Our DFT code, r²SCAN+rVV10 single point with electric field gradients (43 atoms, 160 k-points, spin-polarised): 79 s on 16 vCPUs (AMD EPYC).", "Our DFT code, r²SCAN+rVV10 single point (43 atoms, 160 k-points, spin-polarised): 76 s on 16 vCPUs (AMD EPYC).", "Together these used 41 vCPU-minutes."]}}